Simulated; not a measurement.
{"material": "amorphous Al₀.₉Ti₀.₁O₁.₁₃N₀.₂₈ on GaN", "family": "amorphous insulators on GaN and silicon carbide", "design": {"channel": "GaN", "host": "Al", "guest": "Ti", "share": 0.1, "nitrogen": 0.2}, "what": "one periodic stack of amorphous Al₀.₉Ti₀.₁O₁.₁₃N₀.₂₈ and GaN(0001), with two interfaces", "formula": "Al49Ga120Ti5H18N137O67", "method": "Quenched from the melt with the learned potential PET-MAD, and partly relaxed in r²SCAN with the channel's inner planes held. The barriers use this stack's line-up, HSE06 edges for the channel, and dielectric-dependent PBE0 edges for the vibrating glass. The channel is two mirrored halves, whose backs are capped with hydrogen and face each other across a gap.", "check_against_measurements": {"summary": "Barriers for holes were compared with 18 photoemission values from three groups, mostly of simple oxides on GaN. A change of insulator within one group's values was 0.63 eV off, against 1.03 eV for predicting no change, but among the metal oxides alone it was hardly better than predicting no change. Barriers for electrons failed the same check (1.6 eV off, no better than no change), and oxynitrides, the interface's own dipole and the other properties are unchecked.", "properties": {"barrier for holes": {"bar": "missed, with an error in a change of 0.63 eV, where 0.5 was allowed and predicting no change gives 1.03", "least_change_taken_as_resolved": "0.65 eV"}}, "failed": {"barrier for electrons": "an error in a change of 1.63 eV, against a bar of 0.50 and 1.60 for predicting no change"}}, "known_limit": "Against 12 measured cases on GaN and SiC, ten of this method's conduction edges were within about 0.8 eV, as often high as low. MgO's was about 3 eV too low, and that of an oxide of Al and Ti 1.5 eV too high. So a change in the barrier for electrons between insulators was no better than predicting none.", "caveats": ["By our own rule, a cell is partly crystallised if its cations' strongest Bragg peak is over half a perfect crystal's. Glassy ones have 0.15 to 0.4 of it, and some lie between.", "The hybrid's gaps of these glasses can miss those of real films by about 2 eV either way. Silica's is 9.9 eV against a measured 8.9 (Afanas'ev and Stesmans, 2000), and MgO's barriers on GaN are 2.3 eV for holes and 0.1 for electrons, against a measured 1.2 and 2.8 (Supardan and colleagues, 2019)."], "why_null": "On GaN, this method put the conduction edge about 3 eV too low for MgO, and 1.5 eV too high for an oxide of Al and Ti, so it gives no barrier for electrons for insulators like those.", "against_photoemission": "This very pair wasn't compared. In the check's Al₂O₃ on GaN, the insulator's conduction edge over the channel's valence edge is 0.13 eV above the median of 3 series of measurements (whose values span 0.8 eV), and the barrier for holes is within 0.1 eV of the median of 2 series of measurements (whose values span 0.8 eV). Nitrogen moves the valence edge, and this design may miss by another amount.", "quench_ps": 13.8, "partly_crystallised": false, "strongest_bragg_peak_of_the_cations": 0.265, "barriers_ev": {"electrons": null, "holes": 0.173}, "r2scan_gap_at_one_k_point_ev": 0.739, "largest_force_left_ev_angstrom": 0.091, "structure_from_learned_potential": {"lattice_angstrom": [[9.567, 5.524, 0.0], [-9.567, 5.524, 0.0], [0.0, 0.0, 45.781]], "sites_fractional": [["Ga", 0.9999, 0.4964, 0.6142], ["Ga", 0.164, 0.8295, 0.6137], ["Ga", 0.9988, 0.0054, 0.6127], ["Ga", 0.1745, 0.3374, 0.612], ["Ga", 0.3403, 0.6694, 0.6141], ["Ga", 0.3354, 0.1643, 0.6118], ["Ga", 0.4971, 0.5041, 0.613], ["Ga", 0.6763, 0.8336, 0.6113], ["Ga", 0.4986, 0.9959, 0.6117], ["Ga", 0.6675, 0.3404, 0.6094], ["Ga", 0.8339, 0.6673, 0.6119], ["Ga", 0.8293, 0.1649, 0.6128], ["N", 0.1674, 0.6645, 0.6004], ["N", 0.3313, 0.9948, 0.5991], ["N", 0.1688, 0.1636, 0.5982], ["N", 0.3375, 0.5073, 0.5972], ["N", 0.5072, 0.8353, 0.5988], ["N", 0.4968, 0.3352, 0.5992], ["N", 0.6688, 0.6646, 0.5975], ["N", 0.8354, 0.0049, 0.5981], ["N", 0.6632, 0.168, 0.5989], ["N", 0.8392, 0.5038, 0.5979], ["N", 0.0008, 0.8366, 0.6004], ["N", 0.9996, 0.3301, 0.5997], ["Ga", 0.167, 0.6658, 0.5569], ["Ga", 0.3327, 0.999, 0.556], ["Ga", 0.1668, 0.1663, 0.5559], ["Ga", 0.3343, 0.5014, 0.5556], ["Ga", 0.5005, 0.8327, 0.5561], ["Ga", 0.4989, 0.3341, 0.5559], ["Ga", 0.6667, 0.666, 0.5555], ["Ga", 0.8337, 0.0008, 0.5556], ["Ga", 0.6663, 0.1663, 0.5558], ["Ga", 0.8353, 0.5013, 0.5556], ["Ga", 0.0003, 0.834, 0.5565], ["Ga", 0.0001, 0.3331, 0.5566], ["N", 0.0, 0.5, 0.5422], ["N", 0.1667, 0.8333, 0.5422], ["N", 0.0, 0.0, 0.5422], ["N", 0.1667, 0.3333, 0.5422], ["N", 0.3333, 0.6667, 0.5422], ["N", 0.3333, 0.1667, 0.5422], ["N", 0.5, 0.5, 0.5422], ["N", 0.6667, 0.8333, 0.5422], ["N", 0.5, 0.0, 0.5422], ["N", 0.6667, 0.3333, 0.5422], ["N", 0.8333, 0.6667, 0.5422], ["N", 0.8333, 0.1667, 0.5422], ["Ga", 0.0, 0.5, 0.4994], ["Ga", 0.1667, 0.8333, 0.4994], ["Ga", 0.0, 0.0, 0.4994], ["Ga", 0.1667, 0.3333, 0.4994], ["Ga", 0.3333, 0.6667, 0.4994], ["Ga", 0.3333, 0.1667, 0.4994], ["Ga", 0.5, 0.5, 0.4994], ["Ga", 0.6667, 0.8333, 0.4994], ["Ga", 0.5, 0.0, 0.4994], ["Ga", 0.6667, 0.3333, 0.4994], ["Ga", 0.8333, 0.6667, 0.4994], ["Ga", 0.8333, 0.1667, 0.4994], ["N", 0.1667, 0.6667, 0.4854], ["N", 0.3333, 1.0, 0.4854], ["N", 0.1667, 0.1667, 0.4854], ["N", 0.3333, 0.5, 0.4854], ["N", 0.5, 0.8333, 0.4854], ["N", 0.5, 0.3333, 0.4854], ["N", 0.6667, 0.6667, 0.4854], ["N", 0.8333, 1.0, 0.4854], ["N", 0.6667, 0.1667, 0.4854], ["N", 0.8333, 0.5, 0.4854], ["N", 0.0, 0.8333, 0.4854], ["N", 1.0, 0.3333, 0.4854], ["Ga", 0.1667, 0.6667, 0.4427], ["Ga", 0.3333, 1.0, 0.4427], ["Ga", 0.1667, 0.1667, 0.4427], ["Ga", 0.3333, 0.5, 0.4427], ["Ga", 0.5, 0.8333, 0.4427], ["Ga", 0.5, 0.3333, 0.4427], ["Ga", 0.6667, 0.6667, 0.4427], ["Ga", 0.8333, 1.0, 0.4427], ["Ga", 0.6667, 0.1667, 0.4427], ["Ga", 0.8333, 0.5, 0.4427], ["Ga", 0.0, 0.8333, 0.4427], ["Ga", 1.0, 0.3333, 0.4427], ["N", 0.0, 0.5, 0.4287], ["N", 0.1667, 0.8333, 0.4287], ["N", 0.0, 0.0, 0.4287], ["N", 0.1667, 0.3333, 0.4287], ["N", 0.3333, 0.6667, 0.4287], ["N", 0.3333, 0.1667, 0.4287], ["N", 0.5, 0.5, 0.4287], ["N", 0.6667, 0.8333, 0.4287], ["N", 0.5, 0.0, 0.4287], ["N", 0.6667, 0.3333, 0.4287], ["N", 0.8333, 0.6667, 0.4287], ["N", 0.8333, 0.1667, 0.4287], ["Ga", 0.0, 0.5, 0.3859], ["Ga", 0.1667, 0.8333, 0.3859], ["Ga", 0.0, 0.0, 0.3859], ["Ga", 0.1667, 0.3333, 0.3859], ["Ga", 0.3333, 0.6667, 0.3859], ["Ga", 0.3333, 0.1667, 0.3859], ["Ga", 0.5, 0.5, 0.3859], ["Ga", 0.6667, 0.8333, 0.3859], ["Ga", 0.5, 0.0, 0.3859], ["Ga", 0.6667, 0.3333, 0.3859], ["Ga", 0.8333, 0.6667, 0.3859], ["Ga", 0.8333, 0.1667, 0.3859], ["N", 0.1667, 0.6667, 0.372], ["N", 0.3333, 1.0, 0.372], ["N", 0.1667, 0.1667, 0.372], ["N", 0.3333, 0.5, 0.372], ["N", 0.5, 0.8333, 0.372], ["N", 0.5, 0.3333, 0.372], ["N", 0.6667, 0.6667, 0.372], ["N", 0.8333, 1.0, 0.372], ["N", 0.6667, 0.1667, 0.372], ["N", 0.8333, 0.5, 0.372], ["N", 0.0, 0.8333, 0.372], ["N", 1.0, 0.3333, 0.372], ["H", 0.3333, 1.0, 0.3497], ["H", 0.1667, 0.1667, 0.3497], ["H", 0.3333, 0.5, 0.3497], ["H", 0.5, 0.8333, 0.3497], ["H", 0.6667, 0.6667, 0.3497], ["H", 0.6667, 0.1667, 0.3497], ["H", 0.8333, 0.5, 0.3497], ["H", 0.0, 0.8333, 0.3497], ["H", 1.0, 0.3333, 0.3497], ["Ga", 0.0074, 0.5004, 0.0001], ["Ga", 0.1688, 0.834, 0.0011], ["Ga", 0.0051, 0.0009, 0.0013], ["Ga", 0.1681, 0.3329, 0.0031], ["Ga", 0.3398, 0.6719, 0.0015], ["Ga", 0.3345, 0.1621, 0.0027], ["Ga", 0.499, 0.4993, 0.9987], ["Ga", 0.6755, 0.835, 0.002], ["Ga", 0.5082, 0.003, 0.9997], ["Ga", 0.672, 0.3394, 0.9987], ["Ga", 0.8381, 0.6674, 0.9991], ["Ga", 0.8367, 0.174, 0.9993], ["N", 0.1713, 0.6695, 0.0142], ["N", 0.3389, 0.9975, 0.014], ["N", 0.1695, 0.1661, 0.0158], ["N", 0.3358, 0.5032, 0.0141], ["N", 0.5079, 0.8363, 0.0144], ["N", 0.5024, 0.3341, 0.0131], ["N", 0.6667, 0.6633, 0.0137], ["N", 0.8392, 0.0063, 0.0134], ["N", 0.6696, 0.1725, 0.0139], ["N", 0.8399, 0.5011, 0.013], ["N", 0.003, 0.833, 0.015], ["N", 0.0035, 0.3352, 0.0153], ["Ga", 0.1668, 0.6668, 0.057], ["Ga", 0.3343, 0.9992, 0.0571], ["Ga", 0.1666, 0.1662, 0.0578], ["Ga", 0.3344, 0.5008, 0.057], ["Ga", 0.5012, 0.8342, 0.0571], ["Ga", 0.5012, 0.3341, 0.0565], ["Ga", 0.6665, 0.6656, 0.0566], ["Ga", 0.8344, 0.0017, 0.0567], ["Ga", 0.6672, 0.1679, 0.0565], ["Ga", 0.8342, 0.5001, 0.0562], ["Ga", 0.0001, 0.8328, 0.0571], ["Ga", 0.9999, 0.3336, 0.0573], ["N", 0.0, 0.5, 0.0707], ["N", 0.1667, 0.8333, 0.0707], ["N", 0.0, 0.0, 0.0707], ["N", 0.1667, 0.3333, 0.0707], ["N", 0.3333, 0.6667, 0.0707], ["N", 0.3333, 0.1667, 0.0707], ["N", 0.5, 0.5, 0.0707], ["N", 0.6667, 0.8333, 0.0707], ["N", 0.5, 0.0, 0.0707], ["N", 0.6667, 0.3333, 0.0707], ["N", 0.8333, 0.6667, 0.0707], ["N", 0.8333, 0.1667, 0.0707], ["Ga", 0.0, 0.5, 0.1135], ["Ga", 0.1667, 0.8333, 0.1135], ["Ga", 0.0, 0.0, 0.1135], ["Ga", 0.1667, 0.3333, 0.1135], ["Ga", 0.3333, 0.6667, 0.1135], ["Ga", 0.3333, 0.1667, 0.1135], ["Ga", 0.5, 0.5, 0.1135], ["Ga", 0.6667, 0.8333, 0.1135], ["Ga", 0.5, 0.0, 0.1135], ["Ga", 0.6667, 0.3333, 0.1135], ["Ga", 0.8333, 0.6667, 0.1135], ["Ga", 0.8333, 0.1667, 0.1135], ["N", 0.1667, 0.6667, 0.1274], ["N", 0.3333, 1.0, 0.1274], ["N", 0.1667, 0.1667, 0.1274], ["N", 0.3333, 0.5, 0.1274], ["N", 0.5, 0.8333, 0.1274], ["N", 0.5, 0.3333, 0.1274], ["N", 0.6667, 0.6667, 0.1274], ["N", 0.8333, 1.0, 0.1274], ["N", 0.6667, 0.1667, 0.1274], ["N", 0.8333, 0.5, 0.1274], ["N", 0.0, 0.8333, 0.1274], ["N", 1.0, 0.3333, 0.1274], ["Ga", 0.1667, 0.6667, 0.1702], ["Ga", 0.3333, 1.0, 0.1702], ["Ga", 0.1667, 0.1667, 0.1702], ["Ga", 0.3333, 0.5, 0.1702], ["Ga", 0.5, 0.8333, 0.1702], ["Ga", 0.5, 0.3333, 0.1702], ["Ga", 0.6667, 0.6667, 0.1702], ["Ga", 0.8333, 1.0, 0.1702], ["Ga", 0.6667, 0.1667, 0.1702], ["Ga", 0.8333, 0.5, 0.1702], ["Ga", 0.0, 0.8333, 0.1702], ["Ga", 1.0, 0.3333, 0.1702], ["N", 0.0, 0.5, 0.1842], ["N", 0.1667, 0.8333, 0.1842], ["N", 0.0, 0.0, 0.1842], ["N", 0.1667, 0.3333, 0.1842], ["N", 0.3333, 0.6667, 0.1842], ["N", 0.3333, 0.1667, 0.1842], ["N", 0.5, 0.5, 0.1842], ["N", 0.6667, 0.8333, 0.1842], ["N", 0.5, 0.0, 0.1842], ["N", 0.6667, 0.3333, 0.1842], ["N", 0.8333, 0.6667, 0.1842], ["N", 0.8333, 0.1667, 0.1842], ["Ga", 0.0, 0.5, 0.2269], ["Ga", 0.1667, 0.8333, 0.2269], ["Ga", 0.0, 0.0, 0.2269], ["Ga", 0.1667, 0.3333, 0.2269], ["Ga", 0.3333, 0.6667, 0.2269], ["Ga", 0.3333, 0.1667, 0.2269], ["Ga", 0.5, 0.5, 0.2269], ["Ga", 0.6667, 0.8333, 0.2269], ["Ga", 0.5, 0.0, 0.2269], ["Ga", 0.6667, 0.3333, 0.2269], ["Ga", 0.8333, 0.6667, 0.2269], ["Ga", 0.8333, 0.1667, 0.2269], ["N", 0.1667, 0.6667, 0.2409], ["N", 0.3333, 1.0, 0.2409], ["N", 0.1667, 0.1667, 0.2409], ["N", 0.3333, 0.5, 0.2409], ["N", 0.5, 0.8333, 0.2409], ["N", 0.5, 0.3333, 0.2409], ["N", 0.6667, 0.6667, 0.2409], ["N", 0.8333, 1.0, 0.2409], ["N", 0.6667, 0.1667, 0.2409], ["N", 0.8333, 0.5, 0.2409], ["N", 0.0, 0.8333, 0.2409], ["N", 1.0, 0.3333, 0.2409], ["H", 0.3333, 1.0, 0.2632], ["H", 0.1667, 0.1667, 0.2632], ["H", 0.3333, 0.5, 0.2632], ["H", 0.5, 0.8333, 0.2632], ["H", 0.6667, 0.6667, 0.2632], ["H", 0.6667, 0.1667, 0.2632], ["H", 0.8333, 0.5, 0.2632], ["H", 0.0, 0.8333, 0.2632], ["H", 1.0, 0.3333, 0.2632], ["O", 0.6746, 0.9717, 0.7556], ["Al", 0.1075, 0.3232, 0.7774], ["O", 0.0696, 0.5248, 0.8656], ["O", 0.1847, 0.7695, 0.7541], ["Al", 0.6741, 0.5153, 0.6668], ["Ti", 0.6418, 0.1819, 0.9377], ["O", 0.3318, 0.5477, 0.9102], ["N", 0.5488, 0.0105, 0.9586], ["Al", 0.1565, 0.6176, 0.7726], ["O", 0.8767, 0.4148, 0.8087], ["O", 0.4411, 0.2212, 0.8035], ["Al", 0.5949, 0.9833, 0.7884], ["O", 0.1995, 0.0243, 0.7402], ["O", 0.672, 0.3514, 0.9566], ["O", 0.4127, 0.7784, 0.7383], ["Al", 0.1573, 0.9788, 0.9443], ["Ti", 0.8263, 0.9345, 0.8354], ["Al", 0.1482, 0.9119, 0.8439], ["N", 0.6831, 0.329, 0.7552], ["O", 0.2317, 0.3002, 0.8007], ["N", 0.64, 0.8868, 0.6947], ["O", 0.0405, 0.3276, 0.8212], ["O", 0.4695, 0.9698, 0.6533], ["N", 0.3461, 0.3145, 0.9103], ["Al", 0.8537, 0.0902, 0.749], ["Al", 0.5465, 0.1989, 0.7769], ["O", 0.9863, 0.5319, 0.7572], ["Al", 0.5423, 0.7117, 0.672], ["N", 0.6392, 0.601, 0.9103], ["Al", 0.6775, 0.3304, 0.717], ["Ti", 0.6299, 0.1876, 0.8734], ["Al", 0.5897, 0.8198, 0.7325], ["O", 0.0069, 0.0404, 0.6536], ["O", 0.689, 0.8403, 0.9602], ["Ti", 0.7456, 0.5352, 0.9315], ["O", 0.0671, 0.5126, 0.9605], ["O", 0.1738, 0.0332, 0.9082], ["Al", 0.2115, 0.343, 0.8922], ["O", 0.88, 0.0598, 0.868], ["O", 0.336, 0.9303, 0.7004], ["O", 0.5703, 0.8485, 0.9055], ["O", 0.2167, 0.5086, 0.7594], ["O", 0.0635, 0.7602, 0.8622], ["O", 0.9013, 0.1036, 0.7083], ["O", 0.7172, 0.8332, 0.6505], ["O", 0.9073, 0.9674, 0.7563], ["O", 0.9333, 0.7657, 0.7536], ["N", 0.8768, 0.8796, 0.9052], ["O", 0.2869, 0.919, 0.8201], ["Al", 0.2913, 0.7838, 0.6744], ["Al", 0.9871, 0.7643, 0.6758], ["N", 0.0438, 0.3098, 0.9074], ["O", 0.8387, 0.6602, 0.6539], ["Al", 0.842, 0.9507, 0.6803], ["O", 0.7521, 0.7871, 0.8034], ["O", 0.4613, 0.0183, 0.7652], ["Al", 0.4235, 0.0794, 0.6763], ["N", 0.9131, 0.2481, 0.7709], ["Al", 0.8452, 0.8364, 0.9431], ["Al", 0.1794, 0.3106, 0.8365], ["Al", 0.188, 0.1724, 0.6627], ["O", 0.682, 0.3743, 0.6496], ["O", 0.2035, 0.6475, 0.7014], ["Al", 0.7883, 0.7836, 0.7662], ["Al", 0.0302, 0.4822, 0.8294], ["Al", 0.8289, 0.2235, 0.8151], ["Al", 0.5754, 0.7002, 0.8171], ["O", 0.814, 0.2543, 0.8547], ["O", 0.2911, 0.1365, 0.9626], ["O", 0.2618, 0.4546, 0.8599], ["O", 0.2846, 0.0668, 0.8592], ["Al", 0.029, 0.6343, 0.8867], ["Al", 0.2966, 0.2888, 0.9485], ["Al", 0.3585, 0.1698, 0.8915], ["Al", 0.0217, 0.3369, 0.9449], ["O", 0.0045, 0.9471, 0.8432], ["O", 0.1725, 0.8314, 0.9588], ["Al", 0.6298, 0.0328, 0.6778], ["O", 0.8505, 0.3779, 0.7027], ["O", 0.4464, 0.4551, 0.9594], ["Al", 0.284, 0.4868, 0.6734], ["Al", 0.5297, 0.5137, 0.7283], ["N", 0.8289, 0.6737, 0.9589], ["Al", 0.2479, 0.5899, 0.8813], ["O", 0.8782, 0.546, 0.9076], ["O", 0.5495, 0.5553, 0.6528], ["O", 0.1447, 0.1968, 0.8666], ["N", 0.4243, 0.3528, 0.7509], ["N", 0.6351, 0.6897, 0.7443], ["Ti", 0.5361, 0.8488, 0.944], ["Al", 0.8934, 0.2118, 0.8843], ["Al", 0.7843, 0.3087, 0.6674], ["O", 0.7436, 0.1787, 0.9068], ["Al", 0.5353, 0.8681, 0.8675], ["O", 0.1746, 0.6292, 0.8103], ["O", 0.9634, 0.4567, 0.6542], ["O", 0.0046, 0.968, 0.9612], ["Al", 0.4251, 0.1065, 0.8347], ["O", 0.6363, 0.4643, 0.7035], ["N", 0.6477, 0.7942, 0.8539], ["N", 0.6007, 0.1771, 0.6912], ["O", 0.1989, 0.1968, 0.7001], ["O", 0.1235, 0.2356, 0.7466], ["O", 0.9492, 0.8785, 0.6977], ["Al", 0.266, 0.2062, 0.7372], ["Al", 0.8484, 0.3733, 0.7702], ["Al", 0.3272, 0.7844, 0.8244], ["O", 0.3204, 0.1277, 0.6541], ["O", 0.1169, 0.4059, 0.6963], ["O", 0.6427, 0.1525, 0.8027], ["O", 0.8524, 0.2306, 0.961], ["N", 0.2352, 0.3416, 0.6492], ["N", 0.4206, 0.5632, 0.7029], ["Al", 0.1888, 0.6822, 0.9456], ["O", 0.154, 0.3062, 0.9627], ["Al", 0.3065, 0.6018, 0.726], ["O", 0.9823, 0.6488, 0.7023], ["Al", 0.0729, 0.2447, 0.7105], ["Al", 0.0253, 0.5076, 0.6918], ["Al", 0.0094, 0.6786, 0.7395], ["Al", 0.4149, 0.3672, 0.7912], ["Al", 0.4591, 0.5037, 0.9192], ["O", 0.3589, 0.7387, 0.8594], ["O", 0.1823, 0.6782, 0.9083], ["O", 0.7779, 0.151, 0.6536], ["Al", 0.7042, 0.7646, 0.8905], ["Al", 0.019, 0.9332, 0.7351], ["O", 0.5223, 0.2599, 0.8613], ["N", 0.53, 0.0232, 0.8556], ["O", 0.5034, 0.1586, 0.9117], ["O", 0.4872, 0.8132, 0.8059], ["Al", 0.3447, 0.9019, 0.7394], ["O", 0.4905, 0.5269, 0.8093], ["O", 0.1481, 0.8024, 0.6558], ["N", 0.361, 0.6743, 0.6554], ["O", 0.3556, 0.7171, 0.9605], ["Al", 0.0211, 0.0191, 0.8823], ["O", 0.7786, 0.0379, 0.8127]]}, "structure_after_r2scan": {"lattice_angstrom": [[9.567, 5.524, 0.0], [-9.567, 5.524, 0.0], [0.0, 0.0, 45.781]], "sites_fractional": [["Ga", 0.9978, 0.4956, 0.6145], ["Ga", 0.1627, 0.8288, 0.614], ["Ga", 0.9977, 0.0053, 0.613], ["Ga", 0.1739, 0.3367, 0.6121], ["Ga", 0.3386, 0.669, 0.6142], ["Ga", 0.3339, 0.1635, 0.6121], ["Ga", 0.4943, 0.5025, 0.6137], ["Ga", 0.6751, 0.8328, 0.6117], ["Ga", 0.4981, 0.9958, 0.612], ["Ga", 0.6664, 0.34, 0.6096], ["Ga", 0.8322, 0.6666, 0.6123], ["Ga", 0.8284, 0.1645, 0.6134], ["N", 0.1656, 0.6641, 0.6003], ["N", 0.3303, 0.9943, 0.5991], ["N", 0.1678, 0.1627, 0.598], ["N", 0.3367, 0.5073, 0.5971], ["N", 0.5065, 0.8353, 0.5989], ["N", 0.4956, 0.3345, 0.5992], ["N", 0.6674, 0.6637, 0.5976], ["N", 0.8343, 0.0045, 0.5982], ["N", 0.6627, 0.1681, 0.5989], ["N", 0.8378, 0.5037, 0.5979], ["N", 0.9996, 0.8361, 0.6004], ["N", 0.9986, 0.3297, 0.5998], ["Ga", 0.1667, 0.6657, 0.5571], ["Ga", 0.3326, 0.9989, 0.5562], ["Ga", 0.1667, 0.1662, 0.556], ["Ga", 0.3344, 0.5016, 0.5557], ["Ga", 0.5006, 0.8327, 0.5564], ["Ga", 0.4986, 0.3341, 0.5561], ["Ga", 0.6665, 0.6659, 0.5558], ["Ga", 0.8336, 0.0009, 0.5559], ["Ga", 0.6663, 0.1664, 0.5561], ["Ga", 0.8352, 0.5015, 0.5558], ["Ga", 0.0001, 0.834, 0.5568], ["Ga", 0.9999, 0.333, 0.5569], ["N", 0.0, 0.5, 0.5422], ["N", 0.1667, 0.8333, 0.5422], ["N", 0.0, 0.0, 0.5422], ["N", 0.1667, 0.3333, 0.5422], ["N", 0.3333, 0.6667, 0.5422], ["N", 0.3333, 0.1667, 0.5422], ["N", 0.5, 0.5, 0.5422], ["N", 0.6667, 0.8333, 0.5422], ["N", 0.5, 0.0, 0.5422], ["N", 0.6667, 0.3333, 0.5422], ["N", 0.8333, 0.6667, 0.5422], ["N", 0.8333, 0.1667, 0.5422], ["Ga", 0.0, 0.5, 0.4994], ["Ga", 0.1667, 0.8333, 0.4994], ["Ga", 0.0, 0.0, 0.4994], ["Ga", 0.1667, 0.3333, 0.4994], ["Ga", 0.3333, 0.6667, 0.4994], ["Ga", 0.3333, 0.1667, 0.4994], ["Ga", 0.5, 0.5, 0.4994], ["Ga", 0.6667, 0.8333, 0.4994], ["Ga", 0.5, 0.0, 0.4994], ["Ga", 0.6667, 0.3333, 0.4994], ["Ga", 0.8333, 0.6667, 0.4994], ["Ga", 0.8333, 0.1667, 0.4994], ["N", 0.1667, 0.6667, 0.4854], ["N", 0.3333, 1.0, 0.4854], ["N", 0.1667, 0.1667, 0.4854], ["N", 0.3333, 0.5, 0.4854], ["N", 0.5, 0.8333, 0.4854], ["N", 0.5, 0.3333, 0.4854], ["N", 0.6667, 0.6667, 0.4854], ["N", 0.8333, 1.0, 0.4854], ["N", 0.6667, 0.1667, 0.4854], ["N", 0.8333, 0.5, 0.4854], ["N", 0.0, 0.8333, 0.4854], ["N", 1.0, 0.3333, 0.4854], ["Ga", 0.1667, 0.6667, 0.4427], ["Ga", 0.3333, 1.0, 0.4427], ["Ga", 0.1667, 0.1667, 0.4427], ["Ga", 0.3333, 0.5, 0.4427], ["Ga", 0.5, 0.8333, 0.4427], ["Ga", 0.5, 0.3333, 0.4427], ["Ga", 0.6667, 0.6667, 0.4427], ["Ga", 0.8333, 1.0, 0.4427], ["Ga", 0.6667, 0.1667, 0.4427], ["Ga", 0.8333, 0.5, 0.4427], ["Ga", 0.0, 0.8333, 0.4427], ["Ga", 1.0, 0.3333, 0.4427], ["N", 0.0, 0.5, 0.4287], ["N", 0.1667, 0.8333, 0.4287], ["N", 0.0, 0.0, 0.4287], ["N", 0.1667, 0.3333, 0.4287], ["N", 0.3333, 0.6667, 0.4287], ["N", 0.3333, 0.1667, 0.4287], ["N", 0.5, 0.5, 0.4287], ["N", 0.6667, 0.8333, 0.4287], ["N", 0.5, 0.0, 0.4287], ["N", 0.6667, 0.3333, 0.4287], ["N", 0.8333, 0.6667, 0.4287], ["N", 0.8333, 0.1667, 0.4287], ["Ga", 0.0, 0.5, 0.3859], ["Ga", 0.1667, 0.8333, 0.3859], ["Ga", 0.0, 0.0, 0.3859], ["Ga", 0.1667, 0.3333, 0.3859], ["Ga", 0.3333, 0.6667, 0.3859], ["Ga", 0.3333, 0.1667, 0.3859], ["Ga", 0.5, 0.5, 0.3859], ["Ga", 0.6667, 0.8333, 0.3859], ["Ga", 0.5, 0.0, 0.3859], ["Ga", 0.6667, 0.3333, 0.3859], ["Ga", 0.8333, 0.6667, 0.3859], ["Ga", 0.8333, 0.1667, 0.3859], ["N", 0.1667, 0.6667, 0.372], ["N", 0.3333, 1.0, 0.372], ["N", 0.1667, 0.1667, 0.372], ["N", 0.3333, 0.5, 0.372], ["N", 0.5, 0.8333, 0.372], ["N", 0.5, 0.3333, 0.372], ["N", 0.6667, 0.6667, 0.372], ["N", 0.8333, 1.0, 0.372], ["N", 0.6667, 0.1667, 0.372], ["N", 0.8333, 0.5, 0.372], ["N", 0.0, 0.8333, 0.372], ["N", 1.0, 0.3333, 0.372], ["H", 0.3333, 1.0, 0.3497], ["H", 0.1667, 0.1667, 0.3497], ["H", 0.3333, 0.5, 0.3497], ["H", 0.5, 0.8333, 0.3497], ["H", 0.6667, 0.6667, 0.3497], ["H", 0.6667, 0.1667, 0.3497], ["H", 0.8333, 0.5, 0.3497], ["H", 0.0, 0.8333, 0.3497], ["H", 1.0, 0.3333, 0.3497], ["Ga", 0.0029, 0.4982, 0.9999], ["Ga", 0.1643, 0.8321, 0.0007], ["Ga", 0.0001, 0.9991, 0.0009], ["Ga", 0.1637, 0.3312, 0.0027], ["Ga", 0.3345, 0.6698, 0.0013], ["Ga", 0.3301, 0.1604, 0.0022], ["Ga", 0.4948, 0.4969, 0.9981], ["Ga", 0.6705, 0.8326, 0.0012], ["Ga", 0.5044, 0.002, 0.9998], ["Ga", 0.668, 0.3366, 0.9984], ["Ga", 0.8333, 0.6655, 0.9985], ["Ga", 0.8324, 0.1719, 0.9992], ["N", 0.1667, 0.6677, 0.0143], ["N", 0.3344, 0.996, 0.014], ["N", 0.1655, 0.1646, 0.0156], ["N", 0.3322, 0.5017, 0.0139], ["N", 0.5039, 0.8345, 0.0143], ["N", 0.4986, 0.332, 0.013], ["N", 0.6623, 0.6615, 0.0137], ["N", 0.8346, 0.0038, 0.0134], ["N", 0.6663, 0.171, 0.0141], ["N", 0.8358, 0.4995, 0.0129], ["N", 0.9991, 0.8316, 0.0148], ["N", 0.9999, 0.3338, 0.0153], ["Ga", 0.1663, 0.6667, 0.0569], ["Ga", 0.3337, 0.9991, 0.0568], ["Ga", 0.166, 0.166, 0.0575], ["Ga", 0.3339, 0.5006, 0.0567], ["Ga", 0.5009, 0.8339, 0.0568], ["Ga", 0.5007, 0.3338, 0.0561], ["Ga", 0.6659, 0.6654, 0.0563], ["Ga", 0.8338, 0.0013, 0.0564], ["Ga", 0.6669, 0.1678, 0.0564], ["Ga", 0.8336, 0.4999, 0.0559], ["Ga", 0.9995, 0.8326, 0.0568], ["Ga", 0.9995, 0.3334, 0.0572], ["N", 0.0, 0.5, 0.0707], ["N", 0.1667, 0.8333, 0.0707], ["N", 0.0, 0.0, 0.0707], ["N", 0.1667, 0.3333, 0.0707], ["N", 0.3333, 0.6667, 0.0707], ["N", 0.3333, 0.1667, 0.0707], ["N", 0.5, 0.5, 0.0707], ["N", 0.6667, 0.8333, 0.0707], ["N", 0.5, 0.0, 0.0707], ["N", 0.6667, 0.3333, 0.0707], ["N", 0.8333, 0.6667, 0.0707], ["N", 0.8333, 0.1667, 0.0707], ["Ga", 0.0, 0.5, 0.1135], ["Ga", 0.1667, 0.8333, 0.1135], ["Ga", 0.0, 0.0, 0.1135], ["Ga", 0.1667, 0.3333, 0.1135], ["Ga", 0.3333, 0.6667, 0.1135], ["Ga", 0.3333, 0.1667, 0.1135], ["Ga", 0.5, 0.5, 0.1135], ["Ga", 0.6667, 0.8333, 0.1135], ["Ga", 0.5, 0.0, 0.1135], ["Ga", 0.6667, 0.3333, 0.1135], ["Ga", 0.8333, 0.6667, 0.1135], ["Ga", 0.8333, 0.1667, 0.1135], ["N", 0.1667, 0.6667, 0.1274], ["N", 0.3333, 1.0, 0.1274], ["N", 0.1667, 0.1667, 0.1274], ["N", 0.3333, 0.5, 0.1274], ["N", 0.5, 0.8333, 0.1274], ["N", 0.5, 0.3333, 0.1274], ["N", 0.6667, 0.6667, 0.1274], ["N", 0.8333, 1.0, 0.1274], ["N", 0.6667, 0.1667, 0.1274], ["N", 0.8333, 0.5, 0.1274], ["N", 0.0, 0.8333, 0.1274], ["N", 1.0, 0.3333, 0.1274], ["Ga", 0.1667, 0.6667, 0.1702], ["Ga", 0.3333, 1.0, 0.1702], ["Ga", 0.1667, 0.1667, 0.1702], ["Ga", 0.3333, 0.5, 0.1702], ["Ga", 0.5, 0.8333, 0.1702], ["Ga", 0.5, 0.3333, 0.1702], ["Ga", 0.6667, 0.6667, 0.1702], ["Ga", 0.8333, 1.0, 0.1702], ["Ga", 0.6667, 0.1667, 0.1702], ["Ga", 0.8333, 0.5, 0.1702], ["Ga", 0.0, 0.8333, 0.1702], ["Ga", 1.0, 0.3333, 0.1702], ["N", 0.0, 0.5, 0.1842], ["N", 0.1667, 0.8333, 0.1842], ["N", 0.0, 0.0, 0.1842], ["N", 0.1667, 0.3333, 0.1842], ["N", 0.3333, 0.6667, 0.1842], ["N", 0.3333, 0.1667, 0.1842], ["N", 0.5, 0.5, 0.1842], ["N", 0.6667, 0.8333, 0.1842], ["N", 0.5, 0.0, 0.1842], ["N", 0.6667, 0.3333, 0.1842], ["N", 0.8333, 0.6667, 0.1842], ["N", 0.8333, 0.1667, 0.1842], ["Ga", 0.0, 0.5, 0.2269], ["Ga", 0.1667, 0.8333, 0.2269], ["Ga", 0.0, 0.0, 0.2269], ["Ga", 0.1667, 0.3333, 0.2269], ["Ga", 0.3333, 0.6667, 0.2269], ["Ga", 0.3333, 0.1667, 0.2269], ["Ga", 0.5, 0.5, 0.2269], ["Ga", 0.6667, 0.8333, 0.2269], ["Ga", 0.5, 0.0, 0.2269], ["Ga", 0.6667, 0.3333, 0.2269], ["Ga", 0.8333, 0.6667, 0.2269], ["Ga", 0.8333, 0.1667, 0.2269], ["N", 0.1667, 0.6667, 0.2409], ["N", 0.3333, 1.0, 0.2409], ["N", 0.1667, 0.1667, 0.2409], ["N", 0.3333, 0.5, 0.2409], ["N", 0.5, 0.8333, 0.2409], ["N", 0.5, 0.3333, 0.2409], ["N", 0.6667, 0.6667, 0.2409], ["N", 0.8333, 1.0, 0.2409], ["N", 0.6667, 0.1667, 0.2409], ["N", 0.8333, 0.5, 0.2409], ["N", 0.0, 0.8333, 0.2409], ["N", 1.0, 0.3333, 0.2409], ["H", 0.3333, 1.0, 0.2632], ["H", 0.1667, 0.1667, 0.2632], ["H", 0.3333, 0.5, 0.2632], ["H", 0.5, 0.8333, 0.2632], ["H", 0.6667, 0.6667, 0.2632], ["H", 0.6667, 0.1667, 0.2632], ["H", 0.8333, 0.5, 0.2632], ["H", 0.0, 0.8333, 0.2632], ["H", 1.0, 0.3333, 0.2632], ["O", 0.6671, 0.9692, 0.7559], ["Al", 0.0979, 0.3191, 0.7774], ["O", 0.0586, 0.5182, 0.8657], ["O", 0.1773, 0.7645, 0.7539], ["Al", 0.671, 0.5146, 0.6673], ["Ti", 0.6263, 0.1769, 0.937], ["O", 0.3239, 0.5483, 0.9105], ["N", 0.5382, 0.0095, 0.959], ["Al", 0.147, 0.6121, 0.7726], ["O", 0.867, 0.4118, 0.8088], ["O", 0.4288, 0.2139, 0.8036], ["Al", 0.5855, 0.9798, 0.7885], ["O", 0.1903, 0.0206, 0.7403], ["O", 0.6633, 0.3471, 0.9567], ["O", 0.4074, 0.775, 0.7384], ["Al", 0.1457, 0.9736, 0.944], ["Ti", 0.8154, 0.9314, 0.8355], ["Al", 0.132, 0.9009, 0.8436], ["N", 0.6738, 0.3264, 0.7557], ["O", 0.2209, 0.2952, 0.8007], ["N", 0.6346, 0.8834, 0.6949], ["O", 0.0299, 0.3241, 0.8214], ["O", 0.4686, 0.9706, 0.6531], ["N", 0.3338, 0.3101, 0.9098], ["Al", 0.8467, 0.0869, 0.7497], ["Al", 0.5378, 0.1947, 0.7772], ["O", 0.9774, 0.5275, 0.7572], ["Al", 0.5365, 0.7089, 0.6727], ["N", 0.6278, 0.5871, 0.9092], ["Al", 0.6709, 0.3279, 0.7175], ["Ti", 0.6159, 0.1824, 0.8729], ["Al", 0.5851, 0.8177, 0.733], ["O", 0.0064, 0.0411, 0.6535], ["O", 0.6789, 0.8361, 0.9597], ["Ti", 0.7343, 0.5281, 0.9316], ["O", 0.0572, 0.5084, 0.9603], ["O", 0.1604, 0.0297, 0.9083], ["Al", 0.1971, 0.3352, 0.8921], ["O", 0.8677, 0.0544, 0.8684], ["O", 0.3323, 0.9252, 0.7005], ["O", 0.5434, 0.8585, 0.9064], ["O", 0.2079, 0.5042, 0.7592], ["O", 0.0417, 0.7458, 0.8607], ["O", 0.8936, 0.0988, 0.7085], ["O", 0.7161, 0.8345, 0.6506], ["O", 0.8973, 0.962, 0.7569], ["O", 0.9253, 0.7612, 0.7541], ["N", 0.8678, 0.8683, 0.9045], ["O", 0.2714, 0.9103, 0.8199], ["Al", 0.2839, 0.7774, 0.675], ["Al", 0.9834, 0.7634, 0.6762], ["N", 0.0307, 0.3027, 0.9073], ["O", 0.8361, 0.6591, 0.654], ["Al", 0.8357, 0.9477, 0.6811], ["O", 0.7414, 0.7827, 0.804], ["O", 0.4531, 0.0139, 0.7655], ["Al", 0.4195, 0.0755, 0.6767], ["N", 0.905, 0.2453, 0.7711], ["Al", 0.8337, 0.8326, 0.9426], ["Al", 0.1687, 0.3067, 0.8365], ["Al", 0.1868, 0.172, 0.6631], ["O", 0.6784, 0.3743, 0.6496], ["O", 0.1979, 0.6405, 0.7016], ["Al", 0.7796, 0.7777, 0.7669], ["Al", 0.02, 0.4792, 0.8295], ["Al", 0.8196, 0.2205, 0.8152], ["Al", 0.5636, 0.6947, 0.8171], ["O", 0.8005, 0.2487, 0.8547], ["O", 0.2802, 0.1311, 0.9625], ["O", 0.2512, 0.4494, 0.8603], ["O", 0.2675, 0.0543, 0.8594], ["Al", 0.0161, 0.6265, 0.8865], ["Al", 0.2863, 0.2834, 0.948], ["Al", 0.3435, 0.1637, 0.8909], ["Al", 0.0117, 0.3321, 0.9447], ["O", 0.9914, 0.9406, 0.8431], ["O", 0.1613, 0.8267, 0.9587], ["Al", 0.6265, 0.0306, 0.6783], ["O", 0.8449, 0.3774, 0.7029], ["O", 0.4381, 0.4492, 0.9591], ["Al", 0.2785, 0.4828, 0.6736], ["Al", 0.5229, 0.5101, 0.7288], ["N", 0.8158, 0.6695, 0.9586], ["Al", 0.2376, 0.5855, 0.8813], ["O", 0.8659, 0.536, 0.9077], ["O", 0.5491, 0.5573, 0.6528], ["O", 0.133, 0.191, 0.8662], ["N", 0.4144, 0.3497, 0.7509], ["N", 0.6281, 0.6864, 0.7445], ["Ti", 0.5231, 0.846, 0.9441], ["Al", 0.8795, 0.2067, 0.8843], ["Al", 0.7768, 0.3055, 0.668], ["O", 0.7298, 0.1741, 0.9065], ["Al", 0.5227, 0.863, 0.8678], ["O", 0.165, 0.6237, 0.8102], ["O", 0.958, 0.455, 0.6541], ["O", 0.9935, 0.9638, 0.9609], ["Al", 0.4079, 0.0966, 0.8346], ["O", 0.6313, 0.4624, 0.7037], ["N", 0.6355, 0.7869, 0.8545], ["N", 0.5972, 0.1755, 0.6913], ["O", 0.1944, 0.1968, 0.7002], ["O", 0.1127, 0.2297, 0.7467], ["O", 0.9434, 0.8761, 0.698], ["Al", 0.2574, 0.2025, 0.7376], ["Al", 0.8389, 0.3698, 0.7705], ["Al", 0.3169, 0.7795, 0.8241], ["O", 0.3175, 0.1245, 0.6542], ["O", 0.1074, 0.3977, 0.6949], ["O", 0.6352, 0.1492, 0.8025], ["O", 0.8449, 0.2259, 0.9612], ["N", 0.2408, 0.3421, 0.6486], ["N", 0.4147, 0.5598, 0.7029], ["Al", 0.1781, 0.6776, 0.9452], ["O", 0.1455, 0.3031, 0.9625], ["Al", 0.3031, 0.5988, 0.7266], ["O", 0.9795, 0.6481, 0.7024], ["Al", 0.0649, 0.2401, 0.7106], ["Al", 0.0192, 0.5032, 0.692], ["Al", 0.0018, 0.6749, 0.7398], ["Al", 0.4043, 0.3613, 0.7912], ["Al", 0.4472, 0.4984, 0.9186], ["O", 0.3474, 0.7332, 0.8591], ["O", 0.17, 0.6754, 0.9079], ["O", 0.7739, 0.1497, 0.6537], ["Al", 0.7061, 0.7449, 0.8877], ["Al", 0.0102, 0.9296, 0.7358], ["O", 0.504, 0.2505, 0.8613], ["N", 0.5166, 0.018, 0.855], ["O", 0.4884, 0.1545, 0.9118], ["O", 0.4775, 0.8084, 0.8059], ["Al", 0.3387, 0.8963, 0.7397], ["O", 0.4805, 0.5215, 0.8092], ["O", 0.1436, 0.7995, 0.6558], ["N", 0.3557, 0.6714, 0.6554], ["O", 0.3433, 0.7137, 0.9609], ["Al", 0.0091, 0.0148, 0.8823], ["O", 0.769, 0.0343, 0.8129]]}, "definitions": "The barrier for holes is the channel's valence edge less the insulator's, and that for electrons is the insulator's conduction edge less the channel's. By our own rule, the glass's valence edge passes over one filled level for every 20 anions, which in oxides usually puts it 0.2 to 0.7 eV under the highest, and with nitrogen can put it further. Its conduction edge passes over up to as many empty levels that are spread over fewer than ten atoms.", "run_times": ["r²SCAN and HSE06 on the channel's crystal (4 atoms): 11 s on 16 vCPUs (Intel Xeon).", "melt, quench and vibrations of the glass with PET-MAD, 6 runs (123 atoms): 1,137 to 3,068 s each on 4 vCPUs (AMD EPYC, Intel Xeon).", "r²SCAN relaxation of the glass in the DFT code, 6 runs (123 atoms): 226 to 616 s each on 16 vCPUs (Intel Xeon).", "levels of the glass in the DFT code, once with HSE06 and twice with dielectric-dependent PBE0, 6 runs (123 atoms): 211 to 908 s each on 16 vCPUs (Intel Xeon).", "melt and quench of the insulator on the channel with PET-MAD, 10 runs (306 atoms): 1,052 to 1,676 s each on 16 vCPUs (AMD EPYC, Intel Xeon).", "r²SCAN relaxation of the stack in the DFT code, 10 runs (396 atoms): 310 to 916 s each on 16 vCPUs (AMD EPYC, Intel Xeon)."]}